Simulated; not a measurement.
{"formula": "C14H14Cl2N4Zn", "space_group": "P2_1", "property": "point defect", "of": {"defect": "Cl vacancy", "site": ["Cl", "2a", 0.0778, 0.1775, 0.3696]}, "method": {"name": "HSE06 supercell at one k-point, with the atoms held where r²SCAN+rVV10 left them after a search in PBEsol, and corrected for its size", "program": "VASP 6.6.1, with our DFT code for the band gap and the permittivities, and pydefect 0.10.1 for the correction", "known_error": "Seven anion vacancies' levels were 0.5 eV from measured ones on average."}, "notes": ["Charges from +3 to −1 were calculated, in a supercell of 140 atoms whose images lie 11.0 Å apart. There, at one mean-value k-point, away from Γ, VASP relaxed 16 defect structures with PBEsol, and then, with r²SCAN+rVV10, the best at each charge that the defect held. A relaxation stops, often at its first step in the second functional, once it is predicted to gain under 4 meV more in the first or 8 meV in the second, and that gain is counted. One that runs out of steps may have up to 50 meV left. The size correction (after Kumagai and Oba) uses a static permittivity of 3.5 to 4.1 by axis. Of two sites it is on the one that is lowest at a charge of +1, by 0.15 eV in PBEsol. Its other charges were started only there, and on another site its levels may differ.", "Only the nearest neighbours are listed, so longer bonds may be left out.", "The remaining notes are on the crystal's structure and ground state.", "The gap in r²SCAN+rVV10 is typically 20 to 30% too narrow, by our tests."], "caution": "Some of these results are doubtful; see the notes after them.", "structure": {"cell": {"a": 7.494, "b": 10.89, "c": 8.915, "beta": 96.53}, "sites": [["Zn", "2a", 0.1918, -0.0004, 0.2996], ["C", "2a", 0.0547, 0.279, 0.7532], ["C", "2a", 0.1445, 0.4775, 0.231], ["C", "2a", 0.1459, 0.5524, 0.9638], ["C", "2a", 0.1966, 0.489, 0.3849], ["C", "2a", 0.1981, 0.2351, 0.8521], ["C", "2a", 0.2101, 0.5586, 0.1296], ["C", "2a", 0.2469, 0.3323, 0.9476], ["C", "2a", 0.2565, 0.9563, 0.6284], ["C", "2a", 0.3122, 0.5824, 0.439], ["C", "2a", 0.3273, 0.6519, 0.1844], ["C", "2a", 0.3567, 0.8917, 0.7437], ["C", "2a", 0.3773, 0.6649, 0.3389], ["C", "2a", 0.4642, 0.814, 0.6701], ["C", "2a", 0.4993, 0.7681, 0.3993], ["N", "2a", 0.0173, 0.3952, 0.7871], ["N", "2a", 0.1361, 0.4266, 0.9069], ["N", "2a", 0.2977, 0.9198, 0.4933], ["N", "2a", 0.4265, 0.8333, 0.521], ["H", "2a", 0.0234, 0.7336, 0.3399], ["H", "2a", 0.0103, 0.5907, 0.9422], ["H", "2a", 0.0536, 0.404, 0.1908], ["H", "2a", 0.1459, 0.4246, 0.4624], ["H", "2a", 0.1576, 0.0275, 0.6334], ["H", "2a", 0.2329, 0.6058, 0.898], ["H", "2a", 0.2588, 0.1453, 0.8568], ["H", "2a", 0.3498, 0.5916, 0.5597], ["H", "2a", 0.353, 0.9025, 0.8636], ["H", "2a", 0.3508, 0.3415, 0.0406], ["H", "2a", 0.3772, 0.7167, 0.1064], ["H", "2a", 0.3694, 0.2335, 0.5529], ["H", "2a", 0.4352, 0.2473, 0.2887], ["H", "2a", 0.4805, 0.3343, 0.689], ["Cl", "2a", 0.0778, 0.1775, 0.3696], ["Cl", "2a", 0.3943, 0.0206, 0.1349]], "relaxed_in": "r²SCAN+rVV10", "starting_structure": "a measured one from the Crystallography Open Database"}, "values": {"host_band_gap_eV": 5.28, "stable_charges": [1, 0, -1], "transition_levels": [{"charges": "+1/0", "above_valence_band_eV": 3.48, "below_conduction_band_eV": 1.8}, {"charges": "0/-1", "above_valence_band_eV": 4.31, "below_conduction_band_eV": 0.97}]}, "ground_state": {"method": "r²SCAN+rVV10", "program": "our DFT code", "energy_above_hull_meV_per_atom": 222, "magnetic_order": "none"}, "notes_on_the_results": {"notes": ["VASP then ran HSE06 on three of the defect's structures and on the perfect cell, with the atoms held. Those are the states that were stable in r²SCAN or might become so, and the hybrid hasn't tested any other charge. The valence-band top is the perfect cell's highest level, moved by r²SCAN's step from its k-point to the true top, and the gap of 5.3 eV is HSE06's by our DFT code.", "As the Fermi level rises through the gap, the defect's charge goes from +1 to 0, then −1. (+1/0) lies 3.48 eV above the valence-band top and 1.80 eV below the conduction-band bottom. (0/−1) lies 4.31 eV above the valence-band top and 0.97 eV below the conduction-band bottom.", "Counting from the valence-band top, the study from r²SCAN+rVV10's energies, in the same gap, has (+1/0) at 3.31 eV; (0/−1) at 4.12 eV.", "At a charge of +1, its nearest Zn (at first 2.24 Å away) moves about 0.65 Å outwards, and its nearest H (at first 2.65 Å away) moves about 0.05 Å outwards. At a charge of 0, with one unpaired electron and 62% of the atoms' spin on one Zn, its nearest Zn (at first 2.24 Å away) moves about 0.3 Å inwards, and its nearest H (at first 2.65 Å away) moves about 0.05 Å inwards. At a charge of −1, one H atom nearby moves 2.6 Å, into the empty site, and then has 1 Zn at 1.57 Å.", "HSE06 often makes so wide a gap too narrow, by a few tenths of an eV or, in the widest, by over 2 eV, so levels may lie further from one edge or both than is given, and one just inside the true gap may be missed."]}, "run_times": {"this_property": ["Our DFT code, r²SCAN single point, 2 runs (70 atoms): 16 s (16 k-points) and 32 s (60 k-points) on 16 vCPUs (AMD EPYC).", "Our DFT code, r²SCAN single point with band energies, 3 runs (70 atoms, 16 k-points): from 22 s (bands at 17 k-points) to 91 s (bands at 68 k-points) on 16 vCPUs (AMD EPYC), summing to 2.5 min.", "Our DFT code, HSE06 single point with band energies (70 atoms, 8 k-points, bands at 2 k-points): 3.0 min on 32 vCPUs (Intel Xeon).", "Our DFT code, r²SCAN single point with band energies (70 atoms, 36 k-points, bands at 4 k-points): 28 s on 16 vCPUs (Intel Xeon).", "Our DFT code, r²SCAN DFPT Γ-point phonons, permittivity and Born charges with their ground state (70 atoms, 16 k-points, further k-points of its own for the field's response): 6.4 min on 16 vCPUs (Intel Xeon).", "pydefect, finite-size charge corrections, 17 runs: 1 to 4 s each on 4 vCPUs, summing to 38 s.", "Its runs, timed or not, include those on the perfect crystal, and the semilocal search for the defect's structures."]}}